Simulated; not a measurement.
{"formula": "Ge3Sb4O12", "space_group": "I-43d", "property": "spin–orbit splittings at the band edges", "method": {"name": "r²SCAN with spin–orbit coupling", "program": "dft", "known_error": "In our tests on 11 semiconductors with no atom heavier than tellurium, r²SCAN's split-off energies were typically 5% under the measured ones (in Carrier and Wei, arXiv:cond-mat/0403409), while its gaps are usually too narrow, and its spin splittings have had only one test against measurement (Sakano et al., arXiv:1205.3005)."}, "notes": ["The bands, and so the gap, were made self-consistent with spin–orbit coupling, with no atom moved.", "Coordinates of k are in the reciprocal axes of the conventional cell.", "The remaining notes are on the crystal's structure and ground state.", "The gap in r²SCAN is typically 20 to 30% too narrow, by our tests."], "structure": {"cell": {"a": 10.553}, "sites": [["Ge", "12a", 0.375, 0, 0.25], ["Sb", "16c", 0.0979, 0.0979, 0.0979], ["O", "48e", 0.0337, 0.1189, 0.6786]], "relaxed_in": "r²SCAN", "starting_structure": "a calculated one from the Materials Project"}, "values": {"r²SCAN_gap_without_the_coupling_eV": 4.01, "r²SCAN_gap_with_the_coupling_eV": 3.98, "valence_top_at": "H", "conduction_bottom_at": "near k = (0.75, 0, 0)", "valence_spin_splitting_meV": 0, "conduction_spin_splitting_meV": 0}, "ground_state": {"method": "r²SCAN", "program": "dft", "energy_above_hull_meV_per_atom": 8, "magnetic_order": "none"}, "notes_on_the_results": {"notes": ["Without the coupling, neither edge is a threefold level that lies clear of the other bands, so no split-off energy is given.", "Spins at the valence edge: the band's two branches lie within 1 meV of each other. At H the level is fourfold, or nearly, so no one linear coefficient describes it.", "Spins at the conduction edge: the band's two branches lie within 1 meV of each other. The edge lies 0.149 Å⁻¹ from H, where time reversal makes them meet, and 182 meV lower than the band there. That is more than the splitting, so the edge has been moved by something else, and no linear coefficient describes it."]}, "run_times": {"this_property": ["r²SCAN+SOC single point with band energies (38 atoms, 3×3×3 k-mesh, with a search for the band edges over many further k-points): 1.8 min on 16 vCPUs (AMD EPYC)."]}}